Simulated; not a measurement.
{"formula": "NdAlO3", "space_group": "R-3c", "property": "the electronic and static permittivities, Born charges and optical vibrations at Γ", "method": {"name": "the dielectric response, starting from the crystal as relaxed in revPBE", "program": "our DFT code", "run_in": "revPBE", "as_run": ["Our DFT code calculated the response to a field and the vibrations at Γ by perturbation theory in revPBE, for the relaxed crystal."], "by_quantity": ["birefringence: revPBE, of the electrons alone, at long wavelengths; in size", "refractive index: revPBE, of the electrons alone, at long wavelengths"], "in_general": "Perturbation theory gives the electronic permittivity and, except in most magnets, the Born charges. Where it can't take the ground state's functional, another stands in. Harmonic vibrations give the ions' part. Against measurements, r²SCAN's electronic permittivity was typically 5% off (HSE06's 2%), at worst 31% high or 66% low, and the top frequency 3%. Across 120 crystals, r²SCAN's static permittivity was typically 4% off below 20, and 21% above. Our DFT code gives the electrons' response and force constants. A repeat uses VASP. Our own scripts take slopes where runs give only forces or Berry phases, impose symmetry and sum rules, find the modes, and apply Gonze and Lee's formulas.", "caveats": ["Our PAW files hold the 4f electrons of Nd in the core, as those of a trivalent ion, so its 4f moments and levels are left out unless a method treats that shell by name."]}, "notes": ["Our DFT code calculated the response to a field and the vibrations at Γ by perturbation theory in revPBE, for the relaxed crystal."], "structure": {"cell": {"a": 5.417, "c": 13.095}, "sites": [["Nd", "6a", 0, 0, 0.25], ["Al", "6b", 0, 0, 0], ["O", "18e", 0.4448, 0, 0.25]], "relaxed_in": "revPBE", "starting_structure": "a calculated one from the Materials Project"}, "values": {"electronic_permittivity": 4.54, "static_permittivity": 29.8, "refractive_index": 2.131, "birefringence": 0.033, "lowest_optical_vibration_at_Γ_in_cm⁻¹": 42, "highest_vibration_at_Γ_without_the_longitudinal_shift_in_cm⁻¹": 716, "highest_vibration_at_Γ_with_the_longitudinal_shift_in_cm⁻¹": 716}, "notes_on_the_results": {"notes": ["Electronic permittivity ε∞, with the ions held: 4.59 in the plane of a and b and 4.45 along c, with a mean of 4.54. Well below the gap and above the vibrations, the mean gives a refractive index of 2.131, and the birefringence is 0.033, with the lower index for a field along c.", "Born charges in e, as means over directions: Nd +4.21, Al +2.98, O −2.40.", "Static permittivity, with the ions free and the cell held: 22.4 in the plane of a and b and 44.4 along c, with a mean of 29.8. Of the 25.2 that the ions add to the mean, 11.8 comes from the vibration at 119 cm⁻¹ (kinetic energy 56% O, 33% Nd and 11% Al), 7.94 from that at 182 cm⁻¹ (57% O, 29% Nd and 14% Al) and 3.65 from that at 404 cm⁻¹ (61% Al and 38% O). The polar vibrations' mean frequency, weighted by what each adds and taken over inverse squares, is 151 cm⁻¹.", "Optical vibrations at Γ, without the longitudinal shift, run from 42 to 716 cm⁻¹, and number 27. The lowest one's kinetic energy is 77% O and 23% Nd, and the highest one's 100% O. With the field that a long polar wave brings, the polar vibrations reach 697 cm⁻¹ at most, so the highest frequency is still the 716 of one that isn't polar."]}, "run_times": {"this_calculation": ["Our DFT code, revPBE DFPT Γ-point phonons, permittivity and Born charges with their ground state (10 atoms, 108 k-points, 144-point k-mesh for the field's response in a reduced basis): 83 s on 4 vCPUs (AMD EPYC)."]}}